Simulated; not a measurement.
{"material": "amorphous SiO₂/largely crystalline HfO₂ with an oxide layer of Th, at 3.6×10¹⁴ cations/cm²", "family": "thinner and thicker dipole layers between amorphous silica and largely crystalline hafnia", "design": {"dopant": "Th", "codopant": null, "share": 50, "cations": 4}, "added_cations_1e14_per_cm2": {"Th": 3.63}, "method": "Learned potentials made this structure. NEP89 quenched the two films, and PET-MAD relaxed them, and then, with every mass set to 25 u, melted the middle of the stack at 5000 K, held it at 3200 K for 4.5 ps, cooled it to 1400 K in 9 ps and then to 100 K, and relaxed it. r²SCAN at 500 eV (PAW, Γ point, dipole correction) then relaxed it for up to 12 steps, towards 0.12 eV/Å. Atoms tagged 0 stayed where the potentials put them, and those tagged 2 moved as one body. The undoped stacks' and crystalline oxides' values were calculated beforehand in the DFT code, with the same PAW files. A threshold shift is the vacuum step of a blank, which is the same stack with a layer of HfO₂, less this stack's. The blank's layer has as many cations as this one. What HSE06 adds to the blank is taken from a blank with eight. No cell was tested for whether bonds still join the silica to the hafnia.", "check_against_measurements": "At this dose the method failed its check. With La, Al and Y, mean shifts from the blank were 0.165 V off, where predicting no shift gives 0.166, though the three came out in the measured order. From the stack with no layer, which wasn't the check's zero, they were 0.05 V off. The measured values were interpolated or scaled from other doses, and the other elements and quantities are unchecked at this one. No measured shift was compared for Th.", "limits": "There is no silicon channel, gate metal or fixed charge, and the layer was put at the interface by hand. The potentials have no explicit long-range electrostatics. PET-MAD's energies favour large dipoles more than r²SCAN's do, so it probably exaggerates differences between layers. The slab's free faces can set its gap. The melt's height is fixed by an assumed volume for each oxide, which the added thickness mostly repeats.", "note": "This is one small glass. Its step scatters from glass to glass by 0.6 to 1.2 V, depending on the layer, so only the mean of many is a prediction. A state's shares are as the DFT code divides it among the atoms, and another division would give other shares.", "zero_of_the_shifts": "The blank only adds HfO₂ to HfO₂, which should shift nothing, yet its vacuum step lies 0.21 ± 0.05 V from that of the stack with no layer, for an unknown cause. So the zero of these shifts is unsure by about that much, and those from the blank were mostly more negative than the measured ones.", "threshold_shift_of_all_cells_V": {"mean": -0.391, "standard_error": 0.071, "cells": 128, "mean_from_the_stack_with_no_layer": -0.178}, "r2SCAN": {"vacuum_step_hafnia_less_silica_eV": 0.034, "slab_gap_eV": 4.416, "highest_filled_state_shares": {"O": 0.95, "Si": 0.0, "Hf": 0.05, "Th": 0.0}, "lowest_empty_state_shares": {"O": 0.44, "Si": 0.01, "Hf": 0.5, "Th": 0.06}, "threshold_shift_V": -0.956, "largest_force_left_eV_per_angstrom": 0.041, "dopants": {"Th": {"effective_coordination_number": 5.82, "oxygen_bond_angstrom": 2.356, "share_of_its_oxygens_on_Si": 0.42, "share_of_its_oxygens_on_Hf": 0.68}}, "Si_O_Si_bridges": 43, "oxygens_on_one_Si": 10, "O_O_bonds": 0}, "structure_from_the_learned_potentials": {"cell_angstrom": [10.5, 10.5, 29.0], "elements": "O O Si Si Si O O O Si O O Si O O Si O Si O Si Si O O O O O Si O Si O O O O Si O Si Si O O Si O O O O Si O O O O O O Si O O Si O O O O O O Si O Si O Si Si O O O Si Si O O O O O O O Hf O O Hf O Hf O Hf Hf O Hf O Hf Hf O O Hf O O O Hf O O O O O O Hf O O Hf O O Hf O O Hf O Hf O Hf O Hf Hf Hf O Hf O Hf O O O Hf O O O O O O O O O Hf O O Hf Th Th Th O O O Th O O O O O", "tags": "111000111001100110111010000111100000001000100111101011110011111010111000221111211121221112211211222122211221112111112111122122111212121122111112111111111111", "positions_angstrom": [[9.651, 1.494, 15.948], [9.508, 0.249, 11.169], [0.524, 5.959, 11.292], [5.177, 0.056, 7.18], [10.236, 8.836, 7.566], [8.065, 0.122, 8.88], [2.418, 2.36, 10.928], [1.624, 0.01, 10.602], [6.834, 3.034, 11.47], [1.141, 4.42, 7.96], [4.697, 5.555, 6.0], [9.947, 2.973, 11.055], [6.728, 3.138, 13.059], [2.021, 5.082, 5.595], [1.091, 3.98, 6.394], [4.279, 0.087, 11.035], [7.288, 6.585, 15.544], [6.965, 6.523, 7.143], [8.957, 9.84, 9.986], [4.725, 3.967, 9.544], [1.137, 6.281, 9.818], [5.476, 10.496, 8.743], [8.043, 6.602, 9.539], [4.266, 1.364, 6.781], [8.49, 2.088, 7.151], [3.159, 6.142, 6.126], [2.283, 10.496, 5.81], [5.158, 0.982, 9.983], [8.356, 3.208, 10.893], [0.131, 2.199, 9.782], [4.323, 6.918, 12.859], [9.384, 10.019, 6.77], [2.674, 8.983, 6.324], [4.204, 9.258, 6.901], [2.622, 1.268, 6.794], [8.585, 3.684, 6.807], [8.774, 4.814, 7.987], [2.877, 6.382, 7.713], [1.612, 1.458, 9.846], [6.706, 0.15, 6.574], [2.934, 7.616, 5.442], [1.292, 8.655, 7.155], [2.706, 8.542, 11.797], [8.154, 0.487, 7.302], [1.854, 2.555, 6.215], [8.068, 8.773, 10.813], [3.262, 4.681, 9.625], [2.195, 7.839, 14.369], [5.752, 4.058, 10.81], [9.471, 7.399, 7.374], [2.766, 7.377, 12.918], [7.084, 4.106, 6.216], [6.897, 6.617, 11.828], [9.674, 0.619, 12.727], [6.36, 1.479, 11.015], [7.523, 6.91, 18.507], [10.009, 3.853, 5.961], [5.543, 4.683, 8.364], [2.77, 0.356, 13.077], [9.636, 6.749, 11.598], [8.163, 7.177, 11.013], [1.638, 6.265, 12.431], [2.797, 10.127, 11.632], [2.164, 1.002, 8.353], [5.92, 7.16, 13.025], [2.068, 5.464, 8.776], [10.277, 2.169, 12.479], [4.568, 2.351, 9.343], [7.612, 5.241, 16.41], [8.352, 6.4, 8.006], [6.032, 5.204, 6.89], [10.206, 9.215, 9.147], [9.331, 3.314, 21.914], [1.825, 10.174, 21.295], [7.836, 9.132, 20.013], [2.026, 6.484, 17.362], [5.603, 9.267, 18.756], [0.155, 9.039, 16.033], [3.267, 8.574, 21.743], [8.71, 7.191, 15.023], [7.468, 4.424, 19.753], [8.821, 8.424, 18.46], [9.909, 8.658, 23.558], [5.726, 3.647, 20.436], [1.855, 1.579, 23.22], [3.036, 1.538, 21.557], [8.993, 10.306, 15.395], [4.93, 5.644, 20.69], [0.501, 2.917, 16.25], [4.085, 3.356, 21.71], [8.642, 1.395, 21.709], [0.699, 0.174, 19.606], [0.212, 8.741, 19.192], [6.766, 4.73, 22.454], [5.901, 10.37, 20.606], [4.587, 3.505, 18.694], [9.722, 7.008, 21.672], [7.168, 7.721, 23.485], [5.893, 6.594, 22.533], [6.276, 8.694, 13.204], [9.836, 10.149, 21.418], [1.46, 3.53, 21.42], [1.936, 8.626, 23.374], [6.818, 1.894, 20.797], [8.118, 9.652, 17.154], [0.582, 6.9, 23.133], [1.679, 6.79, 21.435], [2.035, 1.802, 19.826], [5.815, 7.31, 19.491], [2.304, 5.084, 19.6], [1.848, 5.005, 23.443], [5.182, 4.03, 14.246], [4.246, 4.438, 15.922], [1.61, 0.469, 17.784], [3.4, 1.728, 18.232], [2.946, 8.118, 19.791], [8.675, 5.218, 21.674], [6.365, 7.759, 16.145], [0.707, 3.53, 19.469], [0.619, 4.474, 15.068], [1.39, 6.975, 19.271], [2.979, 5.15, 21.734], [0.467, 3.362, 23.114], [6.817, 0.295, 15.467], [8.338, 8.517, 22.08], [9.851, 1.397, 23.402], [5.76, 9.584, 16.667], [10.024, 5.132, 19.928], [9.961, 1.731, 19.915], [7.335, 10.311, 22.078], [3.558, 5.038, 17.67], [9.872, 5.188, 23.455], [3.722, 4.384, 13.071], [5.352, 8.366, 21.296], [7.337, 6.832, 21.075], [4.448, 9.58, 15.009], [3.897, 6.741, 22.795], [4.263, 10.498, 21.981], [1.883, 1.857, 15.197], [9.939, 6.686, 17.774], [8.553, 5.137, 18.229], [4.478, 1.179, 19.831], [4.482, 2.151, 14.13], [0.643, 10.247, 23.008], [2.255, 10.138, 15.429], [0.39, 6.784, 15.607], [2.311, 2.781, 13.14], [1.992, 3.304, 17.695], [6.331, 6.056, 14.233], [9.905, 3.659, 17.807], [5.772, 0.344, 13.515], [8.237, 0.499, 13.454], [0.237, 4.358, 11.368], [4.18, 0.452, 17.008], [4.787, 6.436, 18.094], [0.096, 10.346, 13.787]]}, "structure_after_r2SCAN": {"cell_angstrom": [10.5, 10.5, 29.0], "elements": "O O Si Si Si O O O Si O O Si O O Si O Si O Si Si O O O O O Si O Si O O O O Si O Si Si O O Si O O O O Si O O O O O O Si O O Si O O O O O O Si O Si O Si Si O O O Si Si O O O O O O O Hf O O Hf O Hf O Hf Hf O Hf O Hf Hf O O Hf O O O Hf O O O O O O Hf O O Hf O O Hf O O Hf O Hf O Hf O Hf Hf Hf O Hf O Hf O O O Hf O O O O O O O O O Hf O O Hf Th Th Th O O O Th O O O O O", "tags": "111000111001100110111010000111100000001000100111101011110011111010111000221111211121221112211211222122211221112111112111122122111212121122111112111111111111", "positions_angstrom": [[9.611, 1.494, 15.912], [9.488, 0.277, 11.152], [0.51, 5.982, 11.268], [5.177, 0.056, 7.18], [10.236, 8.836, 7.566], [8.065, 0.122, 8.88], [2.422, 2.403, 10.902], [1.592, 0.056, 10.599], [6.818, 3.049, 11.482], [1.141, 4.42, 7.96], [4.697, 5.555, 6.0], [9.928, 2.994, 11.049], [6.718, 3.155, 13.067], [2.021, 5.082, 5.595], [1.091, 3.98, 6.394], [4.249, 0.103, 11.016], [7.222, 6.62, 15.527], [6.965, 6.523, 7.143], [8.957, 9.844, 9.983], [4.72, 3.974, 9.546], [1.122, 6.295, 9.79], [5.476, 10.496, 8.743], [8.049, 6.598, 9.537], [4.266, 1.364, 6.781], [8.49, 2.088, 7.151], [3.159, 6.142, 6.126], [2.283, 10.496, 5.81], [5.144, 0.994, 9.977], [8.333, 3.218, 10.884], [0.118, 2.232, 9.768], [4.303, 6.971, 12.774], [9.384, 10.019, 6.77], [2.674, 8.983, 6.324], [4.204, 9.258, 6.901], [2.622, 1.268, 6.794], [8.585, 3.684, 6.807], [8.774, 4.814, 7.987], [2.877, 6.382, 7.713], [1.601, 1.498, 9.841], [6.706, 0.15, 6.574], [2.934, 7.616, 5.442], [1.292, 8.655, 7.155], [2.643, 8.586, 11.802], [8.154, 0.487, 7.302], [1.854, 2.555, 6.215], [8.049, 8.782, 10.788], [3.259, 4.692, 9.619], [2.182, 7.827, 14.36], [5.726, 4.066, 10.822], [9.471, 7.399, 7.374], [2.742, 7.399, 12.899], [7.084, 4.106, 6.216], [6.895, 6.622, 11.821], [9.644, 0.643, 12.712], [6.336, 1.499, 11.01], [7.428, 6.915, 18.49], [10.009, 3.853, 5.961], [5.543, 4.683, 8.364], [2.748, 0.41, 13.059], [9.638, 6.791, 11.585], [8.155, 7.191, 11.007], [1.64, 6.274, 12.388], [2.762, 10.167, 11.627], [2.164, 1.002, 8.353], [5.895, 7.182, 12.993], [2.068, 5.464, 8.776], [10.259, 2.189, 12.469], [4.572, 2.36, 9.315], [7.519, 5.256, 16.372], [8.352, 6.4, 8.006], [6.032, 5.204, 6.89], [10.206, 9.215, 9.147], [9.207, 3.34, 21.882], [1.701, 10.2, 21.263], [7.716, 9.156, 19.98], [1.934, 6.498, 17.334], [5.514, 9.286, 18.718], [0.146, 9.048, 15.978], [3.143, 8.601, 21.712], [8.642, 7.216, 14.998], [7.36, 4.447, 19.724], [8.715, 8.433, 18.45], [9.785, 8.684, 23.527], [5.63, 3.69, 20.455], [1.731, 1.606, 23.188], [2.912, 1.564, 21.525], [8.946, 10.314, 15.359], [4.813, 5.686, 20.671], [0.428, 2.962, 16.197], [3.96, 3.382, 21.678], [8.518, 1.421, 21.677], [0.598, 0.196, 19.57], [0.102, 8.763, 19.173], [6.642, 4.757, 22.422], [5.782, 10.388, 20.584], [4.472, 3.531, 18.723], [9.598, 7.034, 21.641], [7.044, 7.747, 23.453], [5.769, 6.621, 22.502], [6.273, 8.709, 13.183], [9.712, 10.176, 21.387], [1.336, 3.556, 21.388], [1.812, 8.652, 23.342], [6.688, 1.92, 20.774], [8.086, 9.67, 17.126], [0.458, 6.927, 23.102], [1.555, 6.816, 21.403], [1.918, 1.841, 19.788], [5.713, 7.334, 19.462], [2.189, 5.108, 19.563], [1.724, 5.031, 23.411], [5.194, 4.05, 14.301], [4.227, 4.385, 15.974], [1.579, 0.44, 17.761], [3.324, 1.754, 18.218], [2.819, 8.158, 19.755], [8.551, 5.244, 21.643], [6.307, 7.79, 16.141], [0.603, 3.555, 19.428], [0.574, 4.502, 15.016], [1.274, 7.001, 19.24], [2.855, 5.177, 21.703], [0.343, 3.389, 23.082], [6.781, 0.324, 15.447], [8.214, 8.544, 22.048], [9.727, 1.424, 23.37], [5.71, 9.629, 16.646], [9.906, 5.152, 19.897], [9.856, 1.755, 19.869], [7.211, 10.337, 22.046], [3.475, 5.053, 17.673], [9.748, 5.215, 23.423], [3.744, 4.474, 13.157], [5.228, 8.392, 21.265], [7.213, 6.865, 21.045], [4.42, 9.616, 14.986], [3.773, 6.767, 22.763], [4.139, 10.525, 21.95], [1.812, 1.889, 15.153], [9.848, 6.706, 17.746], [8.456, 5.156, 18.204], [4.35, 1.171, 19.808], [4.447, 2.187, 14.083], [0.519, 10.274, 22.976], [2.199, 10.171, 15.444], [0.33, 6.799, 15.598], [2.34, 2.834, 13.147], [1.896, 3.312, 17.652], [6.261, 6.089, 14.218], [9.822, 3.699, 17.748], [5.724, 0.356, 13.503], [8.2, 0.541, 13.424], [0.203, 4.388, 11.346], [4.145, 0.522, 16.974], [4.697, 6.457, 18.06], [0.049, 10.33, 13.75]]}, "run_times": ["melt and quench of 2 cells with the learned potential PET-MAD, 64 runs (156 atoms): 2,173 to 4,870 s each on 4 vCPUs (AMD EPYC, Intel Xeon).", "r²SCAN relaxation, 128 runs (156 atoms): 116 to 802 s each on 16 vCPUs (AMD EPYC, Intel Xeon).", "HSE06 single point, 4 runs (156 atoms): 356 to 681 s each on 16 vCPUs (AMD EPYC, Intel Xeon)."]}